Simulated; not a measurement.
{"formula": "BaFe4Sb2O12", "space_group": "I4/m", "property": "refractive index and optical absorption", "method": {"name": "r²SCAN+U by independent particles, moved to HSE06's gap, without excitons, local fields, phonons or spin–orbit coupling", "program": "dft", "known_error": "We have no test on magnets, and in our tests on 54 other crystals with direct gaps over 1.2 eV, it missed the refractive index measured below the gap by 3% on average."}, "notes": ["In a magnet one shift for all transitions is crude, and those within an ion's own shell, which colour many such crystals, are missing. If p, d or f levels of Sb form a band edge, spin–orbit coupling mixes them, which can brighten a weak or forbidden transition, though not one that parity forbids, and can shrink the spread between polarisations.", "The onsets share the error of HSE06's gap. In our tests on 44 magnetic insulators of 3d metals, HSE06 missed the measured gap, mostly an edge of absorption, by 0.7 eV on average, and was usually too wide.", "The remaining notes are on the crystal's structure and ground state.", "In our tests on oxides, the gap in r²SCAN with a U missed measured ones by 0.5 eV on average, and was about as often too wide as too narrow.", "r²SCAN+U can choose the wrong magnetic order, or give one to a crystal that really has none."], "structure": {"cell": {"a": 10.194, "c": 9.174}, "sites": [["Ba", "4e", 0, 0, 0.2219], ["Fe", "16i", 0.1482, 0.3374, 0.1657], ["Sb", "8h", 0.1684, 0.652, 0], ["O", "8h", 0.1535, 0.1965, 0], ["O", "8h", 0.1585, 0.4609, 0], ["O", "16i", 0.0427, 0.67, 0.165], ["O", "16i", 0.1523, 0.2011, 0.3371]], "relaxed_in": "r²SCAN+U (U = 2.5 eV on Fe)", "starting_structure": "a guess, made by putting other elements into another crystal's structure, and relaxing or resizing it with learned potentials"}, "values": {"refractive_index_at_long_wavelengths": 2.04, "electronic_permittivity": 4.16, "refractive_index_at_589_nm": 2.11, "refractive_index_at_589_nm_by_polarisation": {"across c": 2.08, "along c": 2.17}, "birefringence_at_long_wavelengths": 0.076, "birefringence_at_589_nm": 0.086, "abbe_number": 19, "onset_of_direct_absorption_at_1_per_μm_eV": 3.67, "onset_above_band_gap_eV": 0.1, "onset_of_direct_absorption_at_10_per_μm_eV": 3.88, "direct_absorption_at_589_nm_per_μm": 0, "efficiency_of_an_ideal_solar_cell_0.5_μm_thick_by_direct_absorption_percent": 0.7}, "ground_state": {"method": "r²SCAN+U", "program": "dft", "energy_above_hull_meV_per_atom": 11, "magnetic_order": "antiferromagnetic"}, "notes_on_the_results": {"notes": ["Every transition is moved up by 0.97 eV, which makes the least direct gap 3.57 eV, as in HSE06. That is also its band gap.", "The transition across r²SCAN+U's least direct gap, at Γ, is weak: its Kane energy 2|p|²/m is 0.03 eV, as a mean over polarisations (0.00 across c and 0.08 along c). The first transition at that point whose mean Kane energy is 1 eV or more lies 1.60 eV higher.", "Some polarisation reaches 1 per μm at 3.60 eV, and at 3.72 eV all of them do, a spread of 0.12 eV. By axis, it is first reached at 3.72 eV across c and 3.60 eV along c.", "Up to 11 eV, the mean ε₂, smoothed by 0.1 eV, has peaks of 2.6 at 4.1 eV, 5.3 at 5.1 eV and 4.3 at 6.9 eV."]}, "run_times": {"this_property": ["HSE06 single point with band energies (38 atoms, 3×3×3 k-mesh, bands at 4 k-points, spin-polarised): 2.0 min on 32 vCPUs (AMD EPYC).", "r²SCAN+U single point with independent-particle optics (38 atoms, 96 k-points, 48-point k-mesh for the optics, 332 bands, k·p interpolation between the k-points, spin-polarised): 2.7 min on 16 vCPUs (AMD EPYC).", "r²SCAN+U single point with independent-particle optics (38 atoms, 96 k-points, 1 k-point for the optics, 108 empty bands, spin-polarised): 2.4 min on 16 vCPUs (AMD EPYC).", "Together these used 2.4 vCPU-hours."]}}